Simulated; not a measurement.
{"formula": "Mn2Si", "space_group": "P6_3/mmc", "property": "Bader charges", "method": {"name": "r²SCAN, with Bader's analysis of the density", "program": "our DFT code", "known_error": "In our tests on over 100 crystals, our DFT code's and VASP's mean charges of an element differed by 0.01 e in the median, and by about 0.3 e at most, in perchlorates, where our DFT code's match a calculation with all the electrons."}, "notes": ["Sites are numbered by element in the order of the structure's list, and are given only where an element's atoms differ by 0.05 e or more.", "A Bader charge is not an oxidation state: in a salt it's usually smaller, and in an alloy it also counts how the atoms share the space.", "Our own script averages the atoms' charges, and gives any maximum of the density on a bond between two like atoms of a non-metal or metalloid to those atoms.", "Electrons between the atoms, as in an electride, count as an atom's unless the density has a maximum there.", "The remaining notes are on the crystal's structure and ground state.", "r²SCAN can give a metal moments that are too large, or that the real one lacks, and can choose the wrong order.", "r²SCAN's large moments on Mn made several metals' volumes over 5% too large in our tests."], "caution": "The crystal's structure or ground state is in some doubt; see the notes after the results.", "values": {"mean_charges_e": {"Mn": 0.29, "Si": -0.59}, "charges_of_unlike_sites_e": {"Mn1": 0.46, "Mn2": 0.13}, "mean_basin_volumes_Å3": {"Mn": 11.3, "Si": 15.2}}, "structure": {"cell": {"a": 4.122, "c": 5.15}, "sites": [["Mn", "2a", 0, 0, 0], ["Mn", "2c", "1/3", "2/3", 0.25], ["Si", "2d", "1/3", "2/3", 0.75]], "relaxed_in": "r²SCAN", "starting_structure": "a calculated one from the Alexandria database"}, "ground_state": {"method": "r²SCAN", "program": "our DFT code", "energy_above_hull_meV_per_atom": 90, "magnetic_order": "ferromagnetic"}, "notes_on_the_results": {"notes": ["The remaining notes are on the crystal's structure and ground state.", "Another structure of this formula, one built by analogy with a form of Ni₂Si, in space group Pnma, lies 12 meV per atom below the crystal."]}, "run_times": {"this_property": ["Our DFT code, r²SCAN single point with Bader charges (6 atoms, 1,440 k-points, spin-polarised): 62 s on 4 vCPUs (Intel Xeon)."]}}